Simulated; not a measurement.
{"formula": "FePt3Al", "space_group": "C2/c", "property": "orbital make-up of the electronic states", "method": {"name": "r²SCAN, with Löwdin's projections of the states", "program": "our DFT code", "known_error": "In our tests on 61 crystals, our DFT code and VASP agreed within 0.05 eV on a centre and 1 point on a share nine times in ten, but another choice of orbitals often changes a share by 10 to 60% of itself, and typically moves a centre by 0.1 eV, or by 0.3 for an early metal's d and 0.7 for a metal's p."}, "notes": ["Our DFT code projects the states on free atoms' orbitals, made orthogonal by Löwdin's method, and our own script averages over energy, so counts and shares are approximate.", "A shell's centre is the mean energy of the middle 80% of its filled states, over all its element's atoms, and its marks are the means around their 10% and 90% points. Its count includes its share of the bonds, so a formally empty shell has one too.", "Energies are from the Fermi level, and states are counted down to −12 eV, or −17 for Al 3p. A shell may have gaps between its marks, so its centre is a mean and needn't be a level. Weight in a distant band can pull a mark far out, and the centre too.", "Densities of states are of both spins, and are converged to about 5%, except beside narrow peaks and in dips. Those at the Fermi level are averaged over about 0.1 eV, so beside a steep edge they take in its tail.", "The rest of the states lies in shells that aren't named, such as most elements' outer s, or in no orbital, as between the atoms. Most metals' empty p shells aren't projected on, so their neighbours' counts and shares take in part of that weight.", "These states are calculated without spin–orbit coupling, which would split Pt 5d.", "The remaining notes are on the crystal's structure and ground state.", "r²SCAN puts the magnetic metals Cr, Fe and Co too low in energy beside many of their compounds, so one that has been made can seem unstable, most of all where that element is among its competing phases.", "r²SCAN can give a metal moments that are too large, or that the real one lacks, and can choose the wrong order."], "values": {"filled_shells": {"Fe 3d": {"electrons_per_atom": 6.4, "centre_eV": -3.96, "lower_mark_eV": -6.0, "upper_mark_eV": -1.2}, "Pt 5d": {"electrons_per_atom": 9.0, "centre_eV": -3.76, "lower_mark_eV": -6.2, "upper_mark_eV": -1.4}, "Al 3p": {"electrons_per_atom": 2.4, "centre_eV": -4.73, "lower_mark_eV": -7.7, "upper_mark_eV": -1.1}}, "states_at_the_fermi_level_per_eV_per_atom": 0.42, "mean_states_per_eV_per_atom_in_ranges_from_the_fermi_level": {"−1.5 to 0 eV": 0.59, "−0.3 to 0 eV": 0.43, "0 to 0.3 eV": 0.37, "0 to 1.5 eV": 0.66}, "shares_at_the_fermi_level_percent": {"Pt 5d": 44, "Fe 3d": 30, "Al 3p": 10, "the rest": 16}, "states_at_the_fermi_level_per_eV_per_atom_of_its_element": {"Fe 3d": 0.63, "Pt 5d": 0.3, "Al 3p": 0.22}}, "structure": {"cell": {"a": 4.472, "b": 14.823, "c": 4.471, "beta": 102.26}, "sites": [["Fe", "4e", 0, 0.1467, 0.25], ["Pt", "4e", 0, 0.5619, 0.25], ["Pt", "4e", 0, 0.7507, 0.25], ["Pt", "4e", 0, 0.9407, 0.25], ["Al", "4e", 0, 0.3521, 0.25]], "relaxed_in": "r²SCAN", "starting_structure": "a calculated one from the Alexandria database"}, "ground_state": {"method": "r²SCAN", "program": "our DFT code", "energy_above_hull_meV_per_atom": 52, "magnetic_order": "ferromagnetic"}, "notes_on_the_results": {"notes": ["Within 1.5 eV of the Fermi level the density of states, per eV and atom and averaged over about 0.1 eV, is highest (1.01) at the lower end of that range. Within 1.5 eV of the Fermi level it is lowest (0.35) at +0.25 eV."]}, "run_times": {"this_property": ["Our DFT code, r²SCAN single point with density of states (10 atoms, 648 k-points, 3,840-point k-mesh for the density of states, spin-polarised): 2.2 min on 16 vCPUs (AMD EPYC)."]}}